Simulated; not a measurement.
{"formula": "Ce2AsTe3", "space_group": "P-4m2", "property": "band gap", "method": {"name": "HSE06, without phonons or spin–orbit coupling", "program": "dft", "known_error": "In our tests HSE06 left no gap in two magnets that are measured to have one of about 1 eV or more."}, "notes": ["The calculation keeps the crystal's symmetry, so it could miss a gap that needs orbitals or charges to order, or atoms to pair.", "The remaining notes are on the crystal's structure and ground state.", "r²SCAN leaves the 4f electron of trivalent Ce at the Fermi level, which can make an insulator a metal. A partly filled 4f shell has several states in r²SCAN, and a calculation can end in one that is up to 0.1 eV per atom above the lowest.", "r²SCAN+rVV10 can give a metal moments that are too large, or that the real one lacks, and can choose the wrong order."], "caution": "Some of these results are doubtful; see the notes after them.", "values": {"band_gap_eV": 0.0}, "structure": {"cell": {"a": 4.336, "c": 9.194}, "sites": [["Ce", "2g", 0, 0.5, 0.2658], ["As", "1a", 0, 0, 0], ["Te", "1b", 0.5, 0.5, 0], ["Te", "2g", 0, 0.5, 0.6297]], "relaxed_in": "r²SCAN+rVV10", "starting_structure": "a calculated one from the Alexandria database"}, "ground_state": {"method": "r²SCAN+rVV10", "program": "dft", "energy_above_hull_meV_per_atom": 2, "band_gap_eV": 0.0, "band_gap_with_spin_orbit_eV": 0.0, "magnetic_order": "antiferromagnetic", "kind_of_order_is_decided_in_this_method": false}, "notes_on_the_results": {"notes": ["HSE06's state is the lower of two that were found with the d or f orbitals filled differently, by 4 meV per atom.", "The remaining notes are on the crystal's structure and ground state.", "The magnetic order is undecided, since the states that were compared may fill their orbitals differently.", "In its magnetic order, a distortion strains the crystal by up to 0.3%, which is averaged out in the structure that is given."]}, "run_times": {"this_property": ["HSE06 single point with band energies (12 atoms, 54 k-points, bands at 10 k-points, spin-polarised): 9.6 min on 16 vCPUs (AMD EPYC).", "HSE06 single point with band energies (12 atoms, 54 k-points, bands at 10 k-points, spin-polarised): 16 min on 32 vCPUs (Intel Xeon).", "PBEsol+U single point, 2 runs (12 atoms, 8 k-points, spin-polarised): 31 to 42 s each on 4 vCPUs (Intel Xeon).", "PBEsol+U search for the lowest filling of the orbitals (12 atoms, 8 k-points, spin-polarised, light settings): 4.2 min on 4 vCPUs (Intel Xeon).", "Together these used 11 vCPU-hours."]}}